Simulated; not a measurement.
{"formula": "FeF3", "space_group": "Pm-3m", "property": "surface energy and band edges", "of": {"face": "(1 1 1)", "termination": "half a plane of F, with Fe at 1.11 Å beneath it as cut"}, "method": {"name": "r²SCAN+U (U = 2.5 eV on Fe) on a slab, with HSE06 for the band edges that are marked so", "program": "dft", "known_error": "Magnets with a gap are untested, and on ten faces of other crystals ionisation energies were on average 0.8 eV too low in r²SCAN and 0.4 eV off in HSE06, and up to 1.7 and 1.1 too low. No slab in those tests had a U."}, "notes": ["The slab was started in the crystal's magnetic order, and no other was tried at the face.", "The band edges are the crystal's own, and leave out the face's states in the gap.", "The moments are sizes, for each element's outermost atoms, however deep those lie. Each is within a sphere whose radius is about 0.4 of its atom's shortest bond, so a change in that bond at the face changes the value by that alone.", "The cut leaves half of one plane on each side, and a face that ends in a whole plane can have very different values.", "The cut breaks 11.7 Fe–F (1.93 Å) bonds per nm², for the two new faces together.", "With a U, the d or f electrons at a face may have several states, and no other was sought.", "The slab is bare and stoichiometric. A learned potential (PET-OMat) chose its cut and starting positions, from which r²SCAN+U relaxed it, with its middle held. A reconstruction may have been missed.", "The remaining notes are on the crystal's structure and ground state.", "In our tests on five chlorides and bromides, the gap in r²SCAN with a U was up to 1.5 eV too narrow. We have tested no fluoride, whose gap may be several eV too narrow.", "r²SCAN+U can choose the wrong magnetic order, or give one to a crystal that really has none."], "caution": "Some of these results are doubtful; see the notes after them.", "structure": {"cell": {"a": 3.855}, "sites": [["Fe", "1a", 0, 0, 0], ["F", "3d", 0.5, 0, 0]], "relaxed_in": "r²SCAN+U (U = 2.5 eV on Fe)", "starting_structure": "a calculated one from the Materials Cloud three-dimensional crystals database, as copied in the data set Massive Atomic Diversity", "slab": {"atoms": 80, "thickness_A": 22.3, "surface_cell": {"a": 5.45, "b": 9.44, "gamma": 90.0}}}, "values": {"surface_energy_J_per_m2": 0.86, "ionisation_energy_eV": 11.25, "electron_affinity_eV": 6.95, "ionisation_energy_hse06_eV": 12.24, "electron_affinity_hse06_eV": 6.66, "gap_at_face_eV": 2.52, "filled_surface_states_above_valence_top_eV": 1.78, "tensile_surface_stress_averaged_over_directions_N_per_m": 0.2, "outer_atoms_move_out_from_slab_middle_A": {"F": {"least": -1.15, "greatest": 0.38}}, "moment_within_spheres_of_topmost_atoms_μB": {"Fe": 3.78}, "their_moment_within_spheres_in_the_crystal_μB": {"Fe": 4.08}}, "ground_state": {"method": "r²SCAN+U", "program": "dft", "energy_above_hull_meV_per_atom": 9, "magnetic_order": "antiferromagnetic"}, "notes_on_the_results": {"notes": ["Relaxing moves F atoms by up to 1.6 Å, so the values are of a face that has rearranged, and may no longer end as it was cut.", "The surface stress isn't converged with thickness: a thinner slab gives -0.4 N/m.", "The remaining notes are on the crystal's structure and ground state.", "The crystal lies 9 meV per atom above another structure of this formula, a measured one (COD 1000476) in space group R-3c."]}, "run_times": {"this_property": ["The learned potential PET-OMat, first guess at the structure, which DFT may not use (8 atoms): 8 s on 4 vCPUs (AMD EPYC).", "The learned potential PET-OMat, screening and relaxations of candidate slabs, 3 runs (at most 96 atoms): from 78 s (1 face) to 5.0 min (7 faces) on 16 vCPUs (AMD EPYC), summing to 8.1 min.", "r²SCAN+U relaxation in a fixed cell, 6 runs (spin-polarised, cell with vacuum): from 16 s (24 atoms, 9 k-points, 5 steps) to 4.5 min (80 atoms, 6 k-points, 10 steps) on 16 vCPUs (Intel Xeon), summing to 9.6 min.", "r²SCAN+U single point, 6 runs (spin-polarised, cell with vacuum): from 15 s (48 atoms, 6 k-points) to 1.8 min (80 atoms, 12 k-points) on 16 vCPUs, summing to 5.0 min.", "r²SCAN+U single point, 6 runs (spin-polarised): from 19 s (8 atoms, 112 k-points) to 2.3 min (32 atoms, 6 k-points, cell with vacuum) on 4 vCPUs (Intel Xeon), summing to 6.0 min.", "r²SCAN+U single point with band energies, 3 runs (spin-polarised, cell with vacuum): from 72 s (40 atoms, 16 k-points, bands at 17 k-points) to 4.6 min (80 atoms, 12 k-points, bands at 22 k-points) on 16 vCPUs (Intel Xeon), summing to 8.1 min.", "r²SCAN+U single point with band energies (8 atoms, 4×4×4 k-mesh, bands at 1 k-point, spin-polarised): 10 s on 4 vCPUs (Intel Xeon).", "HSE06 single point (8 atoms, 4×4×4 k-mesh, spin-polarised): 8 s on 16 vCPUs (AMD EPYC).", "HSE06 single point, 3 runs (spin-polarised, cell with vacuum): from 36 s (24 atoms, 9 k-points) to 3.3 min (32 atoms, 6 k-points) on 16 vCPUs, summing to 5.9 min.", "Together these used 10 vCPU-hours.", "These runs were for 3 cuts of its faces together."]}}